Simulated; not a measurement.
{"formula": "Lu2MoO6", "space_group": "I-42m", "property": "electronic permittivity and Born charges", "method": {"name": "HSE06 perturbation theory, with the ions held, on the structure from r²SCAN", "program": "dft", "known_error": "In our tests of HSE06 on 19 crystals without moments, the electronic permittivity was typically 2% from the measured one, and at worst 35% too low."}, "notes": ["The indices and the reflectance, at normal incidence, hold well below the gap and above the vibrations, and the polarisability is by Clausius and Mossotti's relation. A single permittivity is a mean over directions, and the single index and the reflectance follow from the mean electronic permittivity. The principal indices are listed lowest first, and the birefringence is their spread.", "Tensors have x along a and y in the plane of a and b, and a Born tensor is that of the atom at its site's listed position, with a row for each direction of the field. An element's sites are numbered in the structure's order.", "The structure's stability wasn't tested in HSE06.", "The remaining notes are on the crystal's structure and ground state.", "In a wide-gap oxide of Ti, V, Nb, Ta, Mo or W, the gap in r²SCAN is typically 0 to 15% below the measured edge of absorption, by our tests."], "structure": {"cell": {"a": 4.007, "c": 15.108}, "sites": [["Lu", "4e", 0, 0, 0.3144], ["Mo", "2a", 0, 0, 0], ["O", "4d", 0, 0.5, 0.25], ["O", "8i", 0.2458, 0.2458, 0.0718]], "relaxed_in": "r²SCAN", "starting_structure": "a calculated one from the Alexandria database"}, "values": {"electronic_permittivity": 3.76, "refractive_index": 1.94, "principal_refractive_indices": [1.924, 1.947, 1.947], "birefringence": 0.023, "reflectance_below_the_gap": 0.102, "electronic_polarisability_Å3_per_formula_unit": 13.9, "electronic_permittivity_tensor": [[3.79, 0, 0], [0, 3.79, 0], [0, 0, 3.7]], "born_charges_e": [{"site": "Lu", "mean": 4.0, "tensor": [[4.02, -0.66, 0], [-0.66, 4.02, 0], [0, 0, 3.97]]}, {"site": "Mo", "mean": 4.51, "tensor": [[4.67, 0, 0], [0, 4.67, 0], [0, 0, 4.19]]}, {"site": "O1", "mean": -2.43, "tensor": [[-2.68, 0.04, 0], [-0.04, -2.68, 0], [0, 0, -1.93]]}, {"site": "O2", "mean": -1.91, "tensor": [[-1.84, -0.94, -1.24], [-0.94, -1.84, -1.24], [-1.03, -1.03, -2.07]]}]}, "ground_state": {"method": "r²SCAN", "program": "dft", "energy_above_hull_meV_per_atom": 63, "magnetic_order": "none"}, "notes_on_the_results": {"notes": ["The remaining notes are on the crystal's structure and ground state.", "The crystal lies 63 meV per atom above another structure of this formula, one from the Materials Project in space group C2/c."]}, "run_times": {"this_property": ["HSE06 single point (9 atoms, 25 k-points): 9 s on 16 vCPUs (AMD EPYC).", "HSE06 DFPT permittivity and Born charges with their ground state (9 atoms, 25 k-points, further k-points of its own for the field's response): 24 s on 16 vCPUs (AMD EPYC).", "Together these used 8.8 vCPU-minutes."]}}